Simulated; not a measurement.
{"formula": "La2CoSnO6", "space_group": "C2/m", "property": "relaxed structure and formation energy", "method": {"name": "r²SCAN+U (U = 2.3 eV on Co)", "program": "dft", "known_error": "On oxides and halides with a U in our tests, it missed measured formation enthalpies by 0.03 eV per atom and volumes by 1% on average. Its competing phases and elements may have used any of our builds. Put on one zero, their energies agreed within 0.13 meV per atom in nine of ten, but about one magnetic run in fifty ended in another state."}, "notes": ["A learned potential took the relaxation's first steps, and DFT finished it. No distortion of lower symmetry was looked for, except any that an order of spins or orbitals brings, so the crystal may be unstable against one.", "The values with spin–orbit coupling rest on a further run, with no atom moved and the spins started along c. All the others leave it out.", "The hull is built from a list of measured and predicted phases of these elements, in the same method. Most of those were relaxed by a learned potential and then loosely by DFT, which in a few left the potential's cell as it was.", "The energies of the metals with a U, and of O₂, F₂ and Cl₂, each have a shift that is fitted to measured formation enthalpies.", "A label such as O1 counts that element's sites, in the structure's order.", "Our list of phases has no other structure of this formula, so none was compared.", "Its gap is called direct or indirect in the zone of the magnetic cell, which is twice as large as the crystal's primitive cell and folds its bands.", "In our tests on oxides, the gap in r²SCAN with a U missed measured ones by 0.5 eV on average, and was about as often too wide as too narrow.", "r²SCAN+U can choose the wrong magnetic order, or give one to a crystal that really has none."], "caution": "Some of these results are doubtful; see the notes after them.", "structure": {"cell": {"a": 9.898, "b": 5.653, "c": 5.701, "beta": 124.74}, "sites": [["La", "4i", 0.2515, 0, 0.7672], ["Co", "2a", 0, 0, 0], ["Sn", "2d", 0, 0.5, 0.5], ["O", "4i", 0.2562, 0, 0.3584], ["O", "8j", 0.0586, 0.2506, 0.8058]], "relaxed_in": "r²SCAN+U (U = 2.3 eV on Co)", "before_relaxation": {"source": "a calculated one from the Alexandria database", "space_group": "C2/m", "cell": {"a": 9.988, "b": 5.692, "c": 5.724, "beta": 124.23}, "sites": [["La", "4i", 0.252, 0, 0.7708], ["Co", "2a", 0, 0, 0], ["Sn", "2d", 0, 0.5, 0.5], ["O", "4i", 0.2569, 0, 0.3649], ["O", "8j", 0.0624, 0.2496, 0.811]]}}, "values": {"formation_energy_eV_per_atom": -2.775, "energy_above_hull_meV_per_atom": 13, "band_gap_eV": 3.34, "gap_is_direct": true, "least_direct_gap_eV": 3.34, "density_g_per_cm3": 6.99, "volume_Å3_per_atom": 13.11, "magnetic_order": "antiferromagnetic", "kind_of_order_is_decided_in_this_method": true, "net_moment_μB_per_formula_unit": 0.0, "formation_energy_with_spin_orbit_eV_per_atom": -2.773, "band_gap_with_spin_orbit_eV": 3.34, "dimensions_of_bonding": 3, "is_polar": false, "nearest_neighbours_Å": {"Sn–O": 2.05, "Co–O": 2.07, "La–O": 2.36}, "neighbours": {"La": "7 O (5 at 2.36 to 2.50 and 2 at 2.91 Å) [4 more O at 3.24 to 3.27 Å]", "Co": "6 O (4 at 2.07 and 2 at 2.17 Å) [CoO₆ octahedron, angles 86 to 94°]", "Sn": "6 O (4 at 2.05 and 2 at 2.06 Å) [SnO₆ octahedron, angles 87 to 93°]", "O1": "1 Sn at 2.06 Å, 1 Co at 2.17 Å and 3 La (1 at 2.36 and 2 at 2.91 Å)", "O2": "1 Sn at 2.05 Å, 1 Co at 2.07 Å (Sn–O–Co 153°) and 2 La at 2.49 and 2.50 Å"}, "shortest_distances_of_other_pairs_Å": {"La–Co": 3.42, "La–Sn": 3.43, "La–La": 3.89}, "lowest_mixture_of_other_formulas": [{"formula": "La2Sn2O7", "space_group": "Fd-3m", "share_of_atoms": 0.55, "formation_energy_eV_per_atom": -2.907, "structure_is_from": "the Materials Project"}, {"formula": "La2O3", "space_group": "P-3m1", "share_of_atoms": 0.25, "formation_energy_eV_per_atom": -3.771, "structure_is_from": "the Materials Project"}, {"formula": "CoO", "space_group": "P6_3mc", "share_of_atoms": 0.2, "formation_energy_eV_per_atom": -1.233, "structure_is_from": "the Materials Project"}], "energy_above_that_mixture_meV_per_atom": 13}, "notes_on_the_results": {"notes": ["Through its 7 O, La shares edges with 4 La, 3 Co and 3 Sn, and corners with 2 La, 1 Co and 1 Sn. Through its 6 O, Co shares edges with 6 La, and corners with 2 La and 6 Sn. Through its 6 O, Sn shares edges with 6 La, and corners with 2 La and 6 Co.", "The formation energy is relative to double hcp La, Co's fitted energy, grey Sn and O₂'s fitted energy.", "The CoO in the mixture lies 4 meV per atom below its usual form, which is in space group Fm-3m (COD 1533087).", "Occupations of the d shells' natural orbitals, out of 1 for each spin, with U = 2.3 eV on Co: Co, majority 1.00 × 2, 0.99 × 3 and minority 0.99 × 2, 0.13, 0.11, 0.04.", "The electrons with a U may settle in several states, and this is the lowest that a search found in this cell."]}, "run_times": {"relaxation_and_ground_state": ["The learned potential PET-OMat, first guess at the structure, which DFT may not use (10 atoms): 16 s on 4 vCPUs (Intel Xeon).", "r²SCAN+U single point, 11 runs: from 8 s (10 atoms, 4×4×4 k-mesh, light settings) to 20 s (10 atoms, 4×4×4 k-mesh, spin-polarised) on 4 vCPUs (AMD EPYC), summing to 2.8 min.", "r²SCAN+U single point, 5 runs (spin-polarised): from 10 s (20 atoms, 32 k-points, light settings) to 38 s (20 atoms, 192 k-points) on 16 vCPUs (AMD EPYC), summing to 93 s.", "r²SCAN+U search for the lowest filling of the orbitals, 2 runs (spin-polarised, light settings): 16 s (20 atoms, 12 k-points) and 49 s (10 atoms, 3×3×3 k-mesh) on 4 vCPUs (AMD EPYC).", "r²SCAN+U relaxation (10 atoms, 4×4×4 k-mesh, spin-polarised, 6 steps): 12 s on 16 vCPUs (AMD EPYC).", "r²SCAN+U single point with band energies, 3 runs (20 atoms, spin-polarised): from 9 s (24 k-points, bands at 13 k-points) to 46 s (192 k-points, bands at 146 k-points) on 16 vCPUs (AMD EPYC), summing to 89 s.", "r²SCAN+U+SOC single point with band energies (20 atoms, 24 k-points, bands at 13 k-points): 34 s on 16 vCPUs (AMD EPYC).", "Together these used 78 vCPU-minutes."]}}